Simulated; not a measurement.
{"formula": "Y3Sc3ReTe2", "space_group": "P-62m", "property": "plasma frequency and Fermi velocity", "method": {"name": "r²SCAN", "program": "The DFT code and BoltzTraP2 26.3.1", "known_error": "In our tests on 28 metals, its plasma frequencies missed the measured ones by 13% in the median and were mostly too high, most of all in the magnets Fe and FeSn, at 1.7 and 2.6 times the measured."}, "notes": ["BoltzTraP2 interpolated the bands from 108 irreducible k-points. The sums over the Fermi surface are at 300 K, without spin–orbit coupling. The plasma frequency is Drude's, unscreened. All electrons are taken to have one mean free path λ, which isn't calculated. Correlations that make electrons heavier are left out."], "values": {"plasma_frequency_eV": 1.76, "rms_fermi_velocity_1e5_m_per_s": 2.17, "resistivity_times_mean_free_path_1e-16_ohm_m2": 38.4, "lowest_plasma_frequency_eV": 1.64, "highest_plasma_frequency_eV": 1.97, "resistivity_times_mean_free_path_along_best_axis_1e-16_ohm_m2": 28.8, "resistivity_times_mean_free_path_along_worst_axis_1e-16_ohm_m2": 46.1}, "structure": {"cell": {"a": 7.926, "c": 4.118}, "sites": [["Y", "3f", 0.3911, 0, 0], ["Sc", "3g", 0.7741, 0, 0.5], ["Re", "1a", 0, 0, 0], ["Te", "2d", "1/3", "2/3", 0.5]], "relaxed_in": "r²SCAN", "starting_structure": "a calculated one from the Open Quantum Materials Database"}, "ground_state": {"method": "r²SCAN", "program": "dft", "energy_above_hull_meV_per_atom": 0, "magnetic_order": "none"}, "notes_on_the_results": {"notes": ["The plasma frequency is 1.64 eV in the ab plane and 1.97 along c, with a root mean square of 1.76. On their own k-mesh, these sums have 0.62 states per eV and atom at the Fermi level.", "The resistivity times λ is 46.1 × 10⁻¹⁶ Ω m² in the ab plane and 28.8 along c, with a harmonic mean of 38.4."]}, "run_times": {"this_property": ["r²SCAN single point with band energies (9 atoms, 250 k-points, bands at 42 k-points): 44 s on 4 vCPUs (Intel Xeon).", "r²SCAN single point with band energies, 2 runs (9 atoms, 250 k-points): 7 s (bands at 108 k-points) and 28 s (bands at 320 k-points) on 16 vCPUs.", "BoltzTraP2, band interpolation and Boltzmann transport, 2 runs (9 atoms, 7 bands): 4 s (42 irreducible k-points) and 4 s (108 irreducible k-points) on 4 vCPUs (AMD EPYC).", "Together these used 13 vCPU-minutes."]}}